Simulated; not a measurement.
{"formula": "TiGeAs", "space_group": "P4/nmm", "property": "Bader charges", "method": {"name": "r²SCAN, with Bader's analysis of the density", "program": "our DFT code", "known_error": "In our tests on over 100 crystals, our DFT code's and VASP's mean charges of an element differed by 0.01 e in the median, and by about 0.3 e at most, in perchlorates, where our DFT code's match a calculation with all the electrons."}, "notes": ["A Bader charge is not an oxidation state: in a salt it's usually smaller, and in an alloy it also counts how the atoms share the space.", "Our own script averages the atoms' charges, and gives any maximum of the density on a bond between two like atoms of a non-metal or metalloid to those atoms.", "Electrons between the atoms, as in an electride, count as an atom's unless the density has a maximum there."], "values": {"mean_charges_e": {"Ti": 1.42, "Ge": -0.5, "As": -0.92}, "mean_basin_volumes_Å3": {"Ti": 10.2, "Ge": 17.7, "As": 21.9}}, "structure": {"origin_choice": 2, "cell": {"a": 3.544, "c": 7.92}, "sites": [["Ti", "2c", 0.25, 0.25, 0.2672], ["Ge", "2a", 0.75, 0.25, 0], ["As", "2c", 0.25, 0.25, 0.6154]], "relaxed_in": "r²SCAN", "starting_structure": "a calculated one from the Alexandria database"}, "ground_state": {"method": "r²SCAN", "program": "our DFT code", "energy_above_hull_meV_per_atom": 129, "magnetic_order": "none"}, "run_times": {"this_property": ["Our DFT code, r²SCAN single point with Bader charges (6 atoms, 968 k-points): 33 s on 4 vCPUs (Intel Xeon)."]}}